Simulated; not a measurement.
{"formula": "Tl3PrDy2Te6", "space_group": "C2/m", "property": "effective masses", "method": {"name": "r²SCAN+rVV10 without spin–orbit coupling or phonons, as the bare bands' conductivity masses, averaged over each edge's carriers at 300 K", "program": "Our DFT code and BoltzTraP2 26.3.1", "known_error": "We have no test with 4f electrons in the core, and in our tests against HSE06 with spin–orbit coupling, r²SCAN's mean masses were 8% off for the electrons of 12 semiconductors and 13% off for the holes of nine, which were mostly too light."}, "notes": ["A carrier's mass is the harmonic mean over directions.", "The distance to the next band is the least at one k-point, among the states within 0.1 eV of the edge.", "Spin–orbit coupling on its heavy atoms can change the masses markedly.", "Real 4f levels, which are left out, can lie within the gap, and then take the place of a band edge.", "Coordinates of k are in the reciprocal axes of the conventional cell.", "The remaining notes are on the crystal's structure and ground state.", "Pr and Dy are calculated as trivalent, with their 4f electrons held in the core, so those moments and levels are left out. Their PAW files are pslibrary's, regenerated with an added f projector that was set by agreement with VASP.", "Without spin–orbit coupling, a narrow gap in r²SCAN+rVV10 of a compound of Sb, Te, Hg or Tl can be too wide as well as too narrow.", "With spin–orbit coupling a gap in r²SCAN+rVV10 is usually too narrow, so it needn't be nearer the real one than the gap without.", "The ground state's values with spin–orbit coupling are our DFT code's without it, plus the changes that VASP finds in r²SCAN, since our DFT code can't add it with our PAW files that hold 4f electrons in the core."], "caution": "The crystal's structure or ground state is in some doubt; see the notes after the results.", "structure": {"cell": {"a": 7.717, "b": 13.362, "c": 8.481, "beta": 107.65}, "sites": [["Tl", "2a", 0, 0, 0], ["Tl", "4g", 0, 0.337, 0], ["Pr", "2d", 0, 0.5, 0.5], ["Dy", "4h", 0, 0.1672, 0.5], ["Te", "4i", 0.2286, 0, 0.7163], ["Te", "8j", 0.2449, 0.3284, 0.7195]], "relaxed_in": "r²SCAN+rVV10", "starting_structure": "a calculated one from the Alexandria database"}, "values": {"electron_mass_mₑ": 0.6, "electron_masses_by_direction_mₑ": {"along a": 0.39, "along b": 0.45, "normal to the ab plane": 4.1}, "electron_density_of_states_mass_mₑ": 2.4, "effective_density_of_conduction_states_at_300_K_per_cm3": 9.5e+19, "conduction_bottom_at": "zone-boundary point k = (0.5, 0.5, −0.5)", "distance_to_the_next_conduction_band_eV": 0.07, "hole_mass_mₑ": 0.22, "hole_masses_by_direction_mₑ": {"normal to the ab plane": 0.17, "along b": 0.26, "along a": 0.26}, "hole_density_of_states_mass_mₑ": 0.22, "effective_density_of_valence_states_at_300_K_per_cm3": 2.5e+18, "valence_top_at": "zone-boundary point k = (0, 0, 0.5)", "distance_to_the_next_valence_band_eV": 0.9}, "ground_state": {"method": "r²SCAN+rVV10", "program": "our DFT code", "energy_above_hull_meV_per_atom": 3, "magnetic_order_without_4f_moments": "none"}, "notes_on_the_results": {"notes": ["The remaining notes are on the crystal's structure and ground state.", "The ground state's band edges weren't searched for again with spin–orbit coupling, so its gap with that may be too wide."]}, "run_times": {"this_property": ["Our DFT code, r²SCAN+rVV10 single point with band energies, 6 runs (12 atoms, 63 k-points): from 12 s (bands at 46 k-points) to 67 s (bands at 320 k-points) on 16 vCPUs (Intel Xeon), summing to 4.4 min.", "BoltzTraP2, band interpolation and Boltzmann transport (12 atoms, 4 bands, 723 irreducible k-points): 33 s on 4 vCPUs (AMD EPYC).", "Together these used 72 vCPU-minutes."]}}